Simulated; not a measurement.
{"formula": "Cd2Sn2SbP3", "space_group": "C2", "property": "point defect", "of": {"defect": "Sb on P's site", "site": ["P", "4c", 0.2505, 0.2739, 0.7393]}, "method": {"name": "r²SCAN+rVV10 supercell at one k-point, searched from several starting structures in PBEsol, corrected for its size, and set against HSE06's band edges", "program": "VASP 6.6.1, with our DFT code for the band edges and the permittivity, and pydefect 0.10.1 for the correction"}, "notes": ["Charges from +2 to −2 were calculated, in a supercell of 48 atoms whose images lie 11.3 Å apart. There, at one mean-value k-point, away from Γ, VASP relaxed 17 defect structures with PBEsol, and then, with r²SCAN+rVV10, the best at each charge that the defect held. A relaxation stops, often at its first step in the second functional, once it is predicted to gain under 4 meV more in the first or 8 meV in the second, and that gain is counted. One that runs out of steps may have up to 50 meV left. The size correction (after Kumagai and Oba) uses a static permittivity of 13.3 to 14.7 by axis, from our DFT code's perturbation theory with r²SCAN. That functional gives this crystal a direct gap of only 0.48 eV, so the permittivity is a rough one, from a coarse k-mesh that avoids the points of high symmetry. Of two sites it is on the one that is lowest at a charge of 0, by 0.20 eV in PBEsol. Its other charges were started only there, and on another site its levels may differ.", "An electron that might trap itself beside it wasn't sought. Only the nearest neighbours are listed, so longer bonds may be left out."], "caution": "Some of these results are doubtful; see the notes after them.", "structure": {"cell": {"a": 13.273, "b": 6.029, "c": 6.097, "beta": 116.65}, "sites": [["Cd", "4c", 0.1358, 0, 0.8632], ["Sn", "4c", 0.1286, 0.5332, 0.3909], ["Sb", "2a", 0, 0.2603, 0], ["P", "2b", 0, 0.7672, 0.5], ["P", "4c", 0.2505, 0.2739, 0.7393]], "relaxed_in": "r²SCAN+rVV10", "starting_structure": "a calculated one from the Open Quantum Materials Database"}, "values": {"host_band_gap_eV": 0.8, "stable_charges": [0], "transition_levels": [], "formation_energy_with_fermi_level_at_valence_band_top_eV": {"0": 0.09}, "formation_energy_with_fermi_level_in_mid_gap_eV": 0.09, "growth_for_these_energies": {"favours_the_defect": "most", "chemical_potentials_from_elements_at_0_K_eV": {"Sb": 0.0, "P": -0.22}, "in_equilibrium_with": ["the phases into which the crystal would decompose, in its place", "solid CdSnP₂ from the Materials Project", "solid CdSnSb₂ from the Materials Project"]}}, "ground_state": {"method": "r²SCAN+rVV10", "program": "our DFT code", "energy_above_hull_meV_per_atom": 25, "magnetic_order": "none"}, "notes_on_the_results": {"notes": ["Aligned by the mean electrostatic potential, HSE06's valence-band top lies 0.21 eV below r²SCAN+rVV10's, and its conduction-band bottom 0.14 eV above r²SCAN+rVV10's, whose gap is 0.45 eV with the supercell's settings. These values leave out spin–orbit coupling, which narrows the ground state's gap by 0.05 eV. Unless it is said below, a deep level stays put while those edges move, so its depth changes by that edge's shift.", "The defect is neutral at every Fermi level, with no level in the gap.", "At a charge of 0, it has 2 Sn at 2.77 Å and 2 Cd at 2.79 Å, where P had 2 Sn at 2.54 Å and 2 Cd at 2.59 Å.", "These energies put the crystal 25 meV per atom above its competing phases of other formulas, which is within the functional's error, so it is taken as level with them, which narrows the chemical potentials' range or fixes them.", "With the Fermi level at the valence-band top, the formation energy is 3.24 eV at a charge of −2. By these runs that charge is never stable, and in a larger cell the defect may not keep it.", "The remaining notes are on the crystal's structure and ground state.", "In r²SCAN+rVV10, a gap as narrow as this crystal's is often half the real one, or less."], "on_the_method": {"known_error": "This sort of defect wasn't checked systematically, but donors' levels deeper than 0.1 eV were 0.4 eV from measured ones on average, and anion vacancies' 0.6 eV; formation energies were 0.5 eV off for Schottky and Frenkel pairs, nearly all in halides, and a like calculation of neutral oxygen vacancies was 0.8 eV off."}}, "run_times": {"this_property": ["Our DFT code, r²SCAN single point, 2 runs (8 atoms): 21 s (50 k-points) and 29 s (200 k-points) on 4 vCPUs.", "Our DFT code, r²SCAN single point with band energies, 2 runs (8 atoms, 120 k-points): 11 s (bands at 5 k-points) and 71 s (bands at 180 k-points) on 4 vCPUs.", "Our DFT code, HSE06 single point with band energies (8 atoms, 75 k-points, bands at 1 k-point): 83 s on 16 vCPUs (AMD EPYC).", "Our DFT code, r²SCAN single point with band energies (8 atoms, 5×5×5 k-mesh, bands at 4 k-points): 10 s on 4 vCPUs (AMD EPYC 9R45).", "Our DFT code, r²SCAN DFPT permittivity and Born charges with their ground state (8 atoms, 48 k-points): 8.2 min on 4 vCPUs (Intel Xeon Platinum 8488C).", "Our DFT code, r²SCAN DFPT Γ-point phonons with their ground state (8 atoms, 48 k-points): 40 min on 4 vCPUs (Intel Xeon 6975P-C).", "pydefect, finite-size charge corrections, 14 runs: 2 s each on 4 vCPUs (AMD EPYC), summing to 28 s.", "Its runs, timed or not, include those on the perfect crystal, and any on an element, but not those behind its hull of competing phases."]}}